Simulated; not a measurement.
{"formula": "Co5Ni7", "space_group": "Cmmm", "property": "magnetic ground state among collinear orders", "method": {"name": "r²SCAN", "program": "dft", "known_error": "On metals of V to Ni other than oxides and halides in our tests, it told rightly whether a magnet has a net moment or is an antiferromagnet in 82 of 96, made strong magnets' net moments 14% too large on average, and gave moments to 13 of 22 that have no magnetic order. Its competing phases and elements may have used one too. Put on one zero, their energies agreed within 0.13 meV per atom in nine of ten, but about one magnetic run in fifty ended in another state."}, "notes": ["The moments are spins alone, and a site's is that within a sphere whose radius is about 0.4 of its atom's shortest bond.", "A label such as Co1 counts that element's sites, in the structure's order.", "Moments that are too large can reverse the polarisation's sign, as they do in iron.", "r²SCAN puts the magnetic metals Cr, Fe and Co too low in energy beside many of their compounds, so one that has been made can seem unstable, most of all where that element is among its competing phases.", "In our tests r²SCAN made most magnetic metals' net moments too large, a few by over half. A weak moment can be several times too large, and even a large one may not be real."], "caution": "Some of these results are doubtful; see the notes after them.", "values": {"magnetic_order": "ferromagnetic", "kind_of_order_is_decided_in_this_method": true, "net_moment_μB_per_formula_unit": 14.23, "magnetisation_T": 1.31, "site_moments_μB": {"Co1": 2.03, "Co2": 1.95, "Co3": 2.02, "Ni1": 0.8, "Ni2": 0.72, "Ni3": 0.78}, "spin_polarisation_at_fermi_level_percent": -67, "list_of_orders": [{"order": "parallel spins", "energy_meV_per_magnetic_atom": 0}, {"order": "spins opposed in none of the Co3–Ni2 pairs at 2.45 Å, all of the Co1–Ni1 pairs at 2.45 Å, none of the Co2–Ni3 pairs at 2.46 Å and all of the Co1–Ni3 pairs at 2.46 Å", "energy_meV_per_magnetic_atom": 73}, {"order": "spins opposed in none of the Co3–Ni2 pairs at 2.45 Å, all of the Co1–Ni1 pairs at 2.45 Å, none of the Co2–Ni3 pairs at 2.46 Å and all of the Co1–Ni3 pairs at 2.46 Å (0.2 to 0.8 μB on Ni)", "energy_meV_per_magnetic_atom": 85}]}, "structure": {"cell": {"a": 4.905, "b": 14.744, "c": 3.514}, "sites": [["Co", "2a", 0, 0, 0], ["Co", "4f", 0.25, 0.25, 0.5], ["Co", "4i", 0, 0.1672, 0], ["Ni", "2b", 0.5, 0, 0], ["Ni", "4i", 0, 0.3329, 0], ["Ni", "8q", 0.2485, 0.0831, 0.5]], "relaxed_in": "r²SCAN", "starting_structure": "a calculated one from the Alexandria database"}, "ground_state": {"method": "r²SCAN", "program": "dft", "energy_above_hull_meV_per_atom": 19}, "notes_on_the_results": {"notes": ["By their coarse meshes of k-points, the list's energies can be several meV off.", "The polarisation is averaged over about 0.1 eV, and is negative since it favours the minority spin.", "This is the lowest state found from 49 collinear starts. The list's distances and energies, per Co or Ni atom, are from rougher runs with fewer k-points, on the structure relaxed from parallel spins. With the two compared states relaxed and with the full k-points, the best other state lies 82 meV per Co or Ni atom higher. The list leaves out further states, from +88 up."]}}